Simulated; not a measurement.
{"formula": "MgCdZn2Te4", "space_group": "I-42m", "property": "quasiparticle band gap", "method": {"name": "G₀W₀ from r²SCAN, without phonons or spin–orbit coupling, but for the values that name the coupling", "program": "dft", "known_error": "In our tests on 16 semiconductors with heavy atoms, none an oxide, G₀W₀ from r²SCAN missed the measured band gap by 0.2 eV on average without spin–orbit coupling, and by 0.13 with it."}, "notes": ["For the gap with spin–orbit coupling, each band edge is moved as the coupling moves it in r²SCAN.", "The DFT code gives the quasiparticle levels, and our own scripts extrapolate them in plane waves and k-points and interpolate them onto a denser mesh of k-points."], "structure": {"cell": {"a": 6.249, "c": 12.684}, "sites": [["Mg", "2a", 0, 0, 0], ["Cd", "2b", 0, 0, 0.5], ["Zn", "4d", 0, 0.5, 0.25], ["Te", "8i", 0.2469, 0.2469, 0.134]], "relaxed_in": "r²SCAN+rVV10", "starting_structure": "a calculated one from the Alexandria database"}, "values": {"band_gap_eV": 2.63, "gap_type": "direct", "valence_top_at": "Γ", "conduction_bottom_at": "Γ", "least_direct_gap_eV": 2.63, "numerical_error_eV": 0.07, "quasiparticle_weight_at_valence_top": 0.78, "quasiparticle_weight_at_conduction_bottom": 0.8, "gap_between_the_same_states_in_r²SCAN_eV": 1.86, "gap_between_the_same_states_with_bare_exchange_eV": 7.6, "band_gap_with_spin_orbit_eV": 2.36, "least_direct_gap_with_spin_orbit_eV": 2.36}, "ground_state": {"method": "r²SCAN+rVV10", "program": "dft", "energy_above_hull_meV_per_atom": 17, "band_gap_eV": 1.82, "band_gap_with_spin_orbit_eV": 1.55, "magnetic_order": "none"}, "notes_on_the_results": {"notes": ["G₀W₀ starts from r²SCAN without rVV10, whose gap on this structure is 1.86 eV.", "On 32 k-points, with the screening and the empty bands cut off at 100 eV, G₀W₀'s gap is an unconverged 2.55 eV. Extrapolating the mesh, from 16 and 32 points, changes that by +0.05 eV. Extrapolating the basis, by runs with harder PAW files and cutoffs of up to 260 eV on a coarser mesh, and by a remainder that is fitted to higher cutoffs in small cells, changes it by +0.03 eV. The numerical error is about ±0.07 eV, mostly from the basis."]}, "run_times": {"this_property": ["G₀W₀@r²SCAN quasiparticle energies with their ground state, 5 runs (8 atoms): from 7 s (4 k-points, 621 bands, 100 eV screening cutoff) to 40 s (32 k-points, 621 bands, 100 eV screening cutoff) on 4 vCPUs (AMD EPYC), summing to 1.8 min.", "G₀W₀@r²SCAN quasiparticle energies with their ground state (8 atoms, 4 k-points, 2,425 bands, 260 eV screening cutoff): 32 s on 16 vCPUs (AMD EPYC).", "r²SCAN+rVV10 single point with band energies (8 atoms, 36 k-points, bands at 5 k-points): 5 s on 4 vCPUs (AMD EPYC 9R05).", "r²SCAN single point, 2 runs (8 atoms): 4 s (36 k-points) and 11 s (147 k-points) on 4 vCPUs.", "r²SCAN single point with band energies, 2 runs (8 atoms, 36 k-points): 6 s (bands at 17 k-points) and 15 s (bands at 39 k-points) on 4 vCPUs (AMD EPYC).", "r²SCAN+SOC single point with band energies (8 atoms, 36 k-points, with a search for the band edges over many further k-points): 3 s on one H100 GPU.", "Together these used 18 vCPU-minutes and 3 s of an H100."]}}